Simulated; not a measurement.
{"formula": "BaFe12O19", "space_group": "P6_3/mmc", "property": "the optical frequencies, with the atoms that move in each", "method": {"name": "lattice dynamics at Γ, starting from the crystal as relaxed in r²SCAN0", "program": "our DFT code", "as_run": ["Our DFT code calculated the vibrations at Γ from displacements in r²SCAN0, for the relaxed crystal, in its magnetic order. The force constants come from a coarser k-mesh than usual, on which soft polar vibrations come out too soft."], "in_general": "The harmonic frequencies at the zone centre of the primitive cell are calculated in the ground state's own method and magnetic order, for a metal or an insulator. They leave out the longitudinal shift, anharmonicity and the rest of the zone, so they can't show that a crystal is stable. Against 15 or more crystals' measurements, r²SCAN's and HSE06's highest frequency was typically 2 or 3% off, more if soft. Our DFT code gives the force constants, or VASP the forces on displaced atoms, from which our own scripts take them. The scripts impose the crystal's symmetry and the acoustic sum rule, and find the modes."}, "notes": ["Our DFT code calculated the vibrations at Γ from displacements in r²SCAN0, for the relaxed crystal, in its magnetic order. The force constants come from a coarser k-mesh than usual, on which soft polar vibrations come out too soft."], "caution": "Some of these results are doubtful; see the notes after them.", "values": {"lowest_optical_vibration_at_Γ_in_cm⁻¹": null, "highest_vibration_at_Γ_without_the_longitudinal_shift_in_cm⁻¹": null}, "structure": {"cell": {"a": 5.872, "c": 23.026}, "sites": [["Ba", "2c", "1/3", "2/3", 0.25], ["Fe", "2a", 0, 0, 0], ["Fe", "2b", 0, 0, 0.25], ["Fe", "4f", "1/3", "2/3", 0.5276], ["Fe", "4f", "1/3", "2/3", 0.6905], ["Fe", "12k", 0.1686, 0.3372, 0.1084], ["O", "4e", 0, 0, 0.151], ["O", "4f", "1/3", "2/3", 0.0546], ["O", "6h", 0.8181, 0.6362, 0.25], ["O", "12k", 0.1564, 0.3128, 0.552], ["O", "12k", 0.4978, -0.0044, 0.149]], "relaxed_in": "r²SCAN0", "starting_structure": "a measured one from the Crystallography Open Database"}, "notes_on_the_results": {"notes": ["This tool's values are printed only as calculated, and are too unsure to count as results. It has a soft vibration that may be polar, which may need a finer k-mesh than is used for a cell of this size.", "Optical vibrations at Γ in cm⁻¹, each with the element that has the largest share of its kinetic energy: 40i (89% Fe), 37 (85% Fe), 53 (×2, 71% Fe), 55 (×2, 47% Fe), 94 (×2, 70% Ba), 95 (×2, 75% Fe), 102 (70% Fe), 102 (65% Ba), 109 (×2, 58% Ba), 123 (79% Ba), 130 (83% Fe), 130 (83% Fe), 136 (90% Fe), 136 (90% Fe), 137 (×2, 75% Fe), 143 (×2, 88% Fe), 152 (67% Fe), 176 (×2, 66% Fe), 176 (×2, 83% Fe), 181 (×2, 77% Fe), 181 (×2, 89% Fe), 184 (×2, 77% Fe), 186 (×2, 89% Fe), 194 (78% Fe), 195 (×2, 92% Fe), 196 (×2, 93% Fe), 199 (93% O), 199 (93% O), 207 (85% Fe), 214 (86% Fe), 223 (×2, 80% Fe), 223 (88% Fe), 225 (83% Fe), 225 (×2, 78% Fe), 227 (78% Fe), 239 (×2, 58% Fe), 242 (×2, 75% O), 254 (×2, 52% Fe), 260 (×2, 54% Fe), 262 (×2, 82% O), 269 (76% Fe), 275 (×2, 64% Fe), 284 (×2, 54% Fe), 290 (100% O), 290 (100% O), 297 (×2, 88% O), 298 (×2, 90% O), 298 (×2, 86% O), 301 (×2, 82% O), 309 (52% Fe), 311 (×2, 75% Fe), 314 (82% Fe), 330 (73% Fe), 333 (100% O), 333 (100% O), 336 (×2, 69% Fe), 336 (×2, 64% O), 341 (×2, 76% O), 342 (61% O), 347 (87% Fe), 350 (57% Fe), 355 (×2, 65% Fe), 361 (70% Fe), 364 (×2, 96% O), 367 (×2, 94% O), 372 (62% O), 373 (×2, 84% Fe), 376 (57% O), 379 (×2, 87% Fe), 408 (×2, 91% O), 410 (×2, 91% O), 412 (×2, 90% O), 417 (×2, 91% O), 421 (55% O), 432 (63% O), 435 (50% O), 438 (×2, 88% O), 439 (57% Fe), 439 (×2, 87% O), 439 (×2, 87% O), 440 (×2, 86% O), 470 (90% O), 470 (90% O), 471 (90% O), 471 (90% O), 475 (×2, 83% O), 476 (×2, 84% O), 477 (×2, 92% O), 477 (×2, 92% O), 477 (65% O), 485 (65% O), 489 (73% O), 496 (64% O), 514 (87% O), 518 (85% O), 527 (87% O), 534 (93% O), 541 (89% O), 555 (×2, 92% O), 556 (×2, 90% O), 557 (×2, 91% O), 557 (×2, 90% O), 563 (×2, 86% O), 564 (×2, 88% O), 564 (×2, 86% O), 565 (×2, 88% O), 591 (×2, 81% O), 592 (×2, 81% O), 630 (85% O), 638 (×2, 96% O), 640 (×2, 96% O), 640 (×2, 96% O), 642 (×2, 97% O), 649 (90% O), 649 (90% O), 705 (98% O), 705 (99% O), 712 (78% O), 725 (89% O), 728 (92% O), 729 (92% O), 732 (93% O), 736 (99% O), 739 (97% O), 767 (99% O), 767 (99% O). In a polar crystal these are the transverse frequencies.", "The lowest frequency is too near zero to tell whether the crystal would distort, since for such a vibration a real one under 60 cm⁻¹ can't be told from an imaginary one.", "By site, the lowest vibration's kinetic energy is 88% Fe2.", "With an imaginary vibration, no element's frequency in step with its copies is given, nor the root mean square of all."]}, "run_times": {"this_calculation": ["Our DFT code, r²SCAN0 finite-difference Γ-point phonons with their ground state (64 atoms, 9 k-points, spin-polarised): 2.6 h on 32 vCPUs (AMD EPYC)."]}}